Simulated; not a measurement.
{"formula": "CaZrO3", "space_group": "I4/mcm", "property": "electric field gradients and quadrupole couplings", "method": {"name": "r²SCAN", "program": "dft", "known_error": "In our tests on 74 crystals, 83 quadrupole couplings of various elements lay typically 10% from the measured ones, and within 25% four times in five, though small ones can be far off."}, "notes": ["The gradients are for atoms at rest. Vzz is the tensor's principal value of largest size. A coupling is the size of eQVzz/h, for the isotope's tabulated quadrupole moment Q (Stone, IAEA, INDC(NDS)-0833, 2021). A site's number counts its element's sites in the structure's order.", "The remaining notes are on the crystal's structure and ground state.", "The gap in r²SCAN is typically 20 to 30% too narrow, by our tests."], "structure": {"cell": {"a": 5.657, "c": 8.238}, "sites": [["Ca", "4b", 0, 0.5, 0.25], ["Zr", "4c", 0, 0, 0], ["O", "4a", 0, 0, 0.25], ["O", "8h", 0.1736, 0.6736, 0]], "relaxed_in": "r²SCAN", "starting_structure": "a guess, made by putting other elements into a known structure and scaling its cell"}, "values": {"sites": {"Ca": {"Vzz_1e21_V_per_m2": -4.67, "asymmetry": 0.0, "isotope": "43Ca", "quadrupole_coupling_size_MHz": 4.61, "highest_NQR_line_MHz": 0.988}, "Zr": {"Vzz_1e21_V_per_m2": -2.3, "asymmetry": 0.0, "isotope": "91Zr", "quadrupole_coupling_size_MHz": 9.79, "highest_NQR_line_MHz": 2.94}, "O1": {"Vzz_1e21_V_per_m2": -3.2, "asymmetry": 0.0, "Vzz_axis": "along c (towards a neighbouring Zr)", "isotope": "17O", "quadrupole_coupling_size_MHz": 1.98, "highest_NQR_line_MHz": 0.595}, "O2": {"Vzz_1e21_V_per_m2": 1.91, "asymmetry": 0.07, "Vzz_axis": "along c", "isotope": "17O", "quadrupole_coupling_size_MHz": 1.18, "highest_NQR_line_MHz": 0.355}}}, "ground_state": {"method": "r²SCAN", "program": "dft", "energy_above_hull_meV_per_atom": 73, "magnetic_order": "none"}, "notes_on_the_results": {"notes": ["By Löwdin's projections, O1's p orbital along the axis of Vzz holds 1.68 electrons, and the two across it 1.68 each on average; O2's p orbital along the axis of Vzz holds 1.67 electrons, and the two across it 1.68 each on average. These counts move charge from anions to cations, so they compare only between sites with like neighbours, and to about 0.03 electron. In our tests an imbalance of under 0.2 electron followed the gradient poorly.", "The remaining notes are on the crystal's structure and ground state.", "The crystal lies 73 meV per atom above another structure of this formula, a measured one (COD 1532747) in space group Pnma."]}, "run_times": {"this_property": ["r²SCAN single point with electric field gradients (10 atoms, 7×7×7 k-mesh): 9 s on 4 vCPUs (AMD EPYC).", "r²SCAN single point (10 atoms, 7×7×7 k-mesh): 11 s on 4 vCPUs (AMD EPYC).", "Together these used 80 vCPU-seconds."]}}